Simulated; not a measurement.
{"formula": "NaO3", "space_group": "Imm2", "property": "piezoelectric response", "method": {"name": "r²SCAN, from the Berry phases and stresses of strained cells, the Born charges and the vibrations at Γ, at 0 K, with those charges from Berry phases, and with the electronic permittivity in HSE06, in its magnetic order and averaged over that order's domains", "program": "dft", "known_error": "In our tests of r²SCAN on three crystals like wurtzite, d₃₃ was 2 to 20% from the measured one, and a soft crystal's coefficients, or those whose electrons' and atoms' parts largely cancel, can be much further off; none of those tests was on a magnet."}, "notes": ["Perturbation theory here doesn't take r²SCAN with spin, so the electronic permittivity, on which k² and g rest in part, is HSE06's. In our tests HSE06's electronic permittivity was 5% below the measured one in MnO, and 7 to 25% below PBEsol+U's in four oxides.", "The coefficients are the independent ones of one structural domain, in Voigt's notation, with x along a and y in the plane of a and b. e is for a held strain, and d for a free crystal. Both change sign in the inverted crystal.", "The remaining notes are on the crystal's structure and ground state.", "r²SCAN can choose the wrong magnetic order, or give one to a crystal that really has none."], "caution": "The crystal's structure or ground state is in some doubt; see the notes after the results.", "values": {"largest_longitudinal_e_C_per_m2": 0.45, "largest_longitudinal_d_pC_per_N": 20.5, "largest_shear_d_pC_per_N": 30.4, "size_of_hydrostatic_d_pC_per_N": 4.2, "largest_longitudinal_g_mV_m_per_N": 464, "largest_thickness_coupling_k2_percent": 14.9, "largest_shear_thickness_coupling_k2_percent": 21.0, "largest_clamped_film_e31f_C_per_m2": 0.5, "largest_harvesting_figure_GPa": 6.6, "e_C_per_m2": {"e15": 0.18, "e24": -0.15, "e31": 0.19, "e32": 0.23, "e33": -0.45}, "d_pC_per_N": {"d15": 22.5, "d24": -10.3, "d31": 12.5, "d32": 3.8, "d33": -20.5}, "elastic_constants_GPa": {"C11": 35.4, "C12": 27.2, "C13": 17.3, "C22": 88.9, "C23": 21.9, "C33": 36.5, "C44": 15.0, "C55": 8.0, "C66": 10.8}}, "structure": {"cell": {"a": 3.433, "b": 5.307, "c": 5.684}, "sites": [["Na", "2a", 0, 0, 0], ["O", "2a", 0, 0, 0.4871], ["O", "4d", 0, 0.21, 0.6186]], "relaxed_in": "r²SCAN", "starting_structure": "a measured one from the Crystallography Open Database"}, "ground_state": {"method": "r²SCAN", "program": "dft", "energy_above_hull_meV_per_atom": 31, "magnetic_order": "antiferromagnetic"}, "notes_on_the_results": {"notes": ["The longitudinal e is largest in size along c, at −0.45 C/m². Of that, +0.03 comes from the electrons with the atoms held, and −0.48 from the atoms' shifts, to which the vibration at 205 cm⁻¹ (67% Na and 33% O, by kinetic energy) gives −0.52.", "A plate's most nearly longitudinal thickness vibration has a coupling k² of up to 14.9%, with the plate's normal along c. Along it, the static permittivity with the cell held is 3.6, and the stiffness against stretching is 37 GPa. A shear thickness vibration's k² is up to 21.0%, with the normal along (x, y, z) = (0.56, 0.00, 0.83). Its motion is along (x, y, z) = (0.87, 0.00, −0.50), with an e of 0.27 C/m² in size and a stiffness at zero field of 9.2 GPa. The static permittivity along that normal is 3.5.", "In a film that its substrate holds in the plane, the transverse coefficient e₃₁,f, which is the charge on its faces for a stretch in the plane, is up to 0.50 C/m² in size, with the film's normal along c. With that normal, e₃₁,f is +0.50 C/m² for a stretch along (x, y, z) = (0.00, 1.00, 0.00), against +0.40 for one across that. Of the +0.50, +0.11 comes from the electrons with the atoms held, and +0.39 from the atoms' shifts, to which the vibration at 205 cm⁻¹ (67% Na and 33% O, by kinetic energy) gives +0.55. The harvesting figure e₃₁,f²/ε is up to 6.6 GPa, with the normal along c, where the film's relative permittivity is 4.2.", "In size, the largest longitudinal d is 20.5 pC/N, along c. The largest voltage coefficient g of a plate with electrodes on its faces, which is d over the free crystal's permittivity, both along its normal, is 464 mV m/N, along c. The largest shear coefficient of any cut is 30.4 pC/N in size, with the field along (x, y, z) = (0.52, 0.00, 0.86), and the shear in a plane that contains the field. The hydrostatic coefficient, which is the polarisation that an equal pressure on all sides gives, is 4.2 pC/N in size. For a field along the polar axis, in whichever sense gives the larger result, the least of the three principal strain coefficients is −12.5 pC/N.", "For comparison, the crystal was relaxed again and calculated wholly in PBEsol. Its volume there is 2.8% larger. Its gap on the k-mesh is then 0.96 eV. That gives a largest longitudinal e of 0.44 C/m² and d of 31.0 pC/N. That relaxation, and any run in PBEsol with phonons or Berry phases, count in this record's times, but not in its values.", "The remaining notes are on the crystal's structure and ground state.", "Where a spin is spread over several atoms, as here, the gap in r²SCAN was typically about half of HSE06's in our tests."]}, "run_times": {"this_property": ["r²SCAN finite-difference Γ-point phonons with their ground state (8 atoms, 144 k-points, spin-polarised): 34 s on one H100 GPU.", "r²SCAN single point with Berry-phase polarisation, 19 runs (8 atoms, spin-polarised): from 29 s to 2.8 min (both of those: 384 k-points) on 4 vCPUs, summing to 19 min.", "r²SCAN single point with Berry-phase polarisation, 5 runs (8 atoms, 245 k-points, spin-polarised): 15 to 28 s each on 16 vCPUs, summing to 90 s.", "HSE06 single point (8 atoms, 45 k-points, spin-polarised): 12 s on 16 vCPUs (AMD EPYC).", "HSE06 DFPT permittivity and Born charges with their ground state (8 atoms, 45 k-points, spin-polarised): 4.8 min on 16 vCPUs (Intel Xeon).", "PBEsol single point, 2 runs (8 atoms, spin-polarised): 3 s (96 k-points) and 17 s (384 k-points) on 4 vCPUs.", "PBEsol relaxation (8 atoms, 192 k-points, spin-polarised, 8 steps): 12 s on 4 vCPUs (Intel Xeon Platinum 8488C).", "PBEsol single point with band energies, 2 runs (8 atoms, 384 k-points, spin-polarised): 12 s (bands at 52 k-points) and 22 s (bands at 340 k-points) on 4 vCPUs.", "PBEsol DFPT Γ-point phonons, permittivity and Born charges with their ground state (8 atoms, 243 k-points, 400-point k-mesh for the field's response in a reduced basis, 864-point k-mesh for the sum of the electric susceptibility, spin-polarised): 13 min on 4 vCPUs (Intel Xeon Platinum 8488C).", "PBEsol single point with Berry-phase polarisation, 9 runs (8 atoms, 384 k-points, spin-polarised): 29 s to 2.1 min each on 4 vCPUs, summing to 9.7 min.", "Together these used 4.6 vCPU-hours and 34 s of an H100."]}}